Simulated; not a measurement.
{"formula": "TaNb2Mn", "space_group": "I4/mmm", "property": "orbital make-up of the electronic states", "method": {"name": "r²SCAN, with Löwdin's projections of the states", "program": "our DFT code", "known_error": "In our tests on 61 crystals, our DFT code and VASP agreed within 0.05 eV on a centre and 1 point on a share nine times in ten, but another choice of orbitals often changes a share by 10 to 60% of itself, and typically moves a centre by 0.1 eV, or by 0.3 for an early metal's d and 0.7 for a metal's p."}, "notes": ["Our DFT code projects the states on free atoms' orbitals, made orthogonal by Löwdin's method, and our own script averages over energy, so counts and shares are approximate.", "A shell's centre is the mean energy of the middle 80% of its filled states, over all its element's atoms, and its marks are the means around their 10% and 90% points. Its count includes its share of the bonds, so a formally empty shell has one too.", "Energies are from the Fermi level, and states are counted down to −12 eV, or −17 for Ta 5d and Nb 4d. A shell may have gaps between its marks, so its centre is a mean and needn't be a level. Weight in a distant band can pull a mark far out, and the centre too.", "Densities of states are of both spins, and are converged to about 5%, except beside narrow peaks and in dips. Those at the Fermi level are averaged over about 0.1 eV, so beside a steep edge they take in its tail.", "The rest of the states lies in shells that aren't named, such as most elements' outer s, or in no orbital, as between the atoms. Most metals' empty p shells aren't projected on, so their neighbours' counts and shares take in part of that weight.", "These states are calculated without spin–orbit coupling, which would split Ta 5d."], "values": {"filled_shells": {"Ta 5d": {"electrons_per_atom": 3.9, "centre_eV": -2.19, "lower_mark_eV": -3.8, "upper_mark_eV": -0.6}, "Nb 4d": {"electrons_per_atom": 4.3, "centre_eV": -2.07, "lower_mark_eV": -3.9, "upper_mark_eV": -0.5}, "Mn 3d": {"electrons_per_atom": 5.9, "centre_eV": -1.71, "lower_mark_eV": -3.3, "upper_mark_eV": -0.7}}, "states_at_the_fermi_level_per_eV_per_atom": 0.67, "mean_states_per_eV_per_atom_in_ranges_from_the_fermi_level": {"−1.5 to 0 eV": 1.27, "−0.3 to 0 eV": 0.81, "0 to 0.3 eV": 0.59, "0 to 1.5 eV": 0.86}, "shares_at_the_fermi_level_percent": {"Nb 4d": 45, "Mn 3d": 19, "Ta 5d": 18, "the rest": 17}, "states_at_the_fermi_level_per_eV_per_atom_of_its_element": {"Ta 5d": 0.49, "Nb 4d": 0.61, "Mn 3d": 0.52}}, "structure": {"cell": {"a": 4.451, "c": 13.022}, "sites": [["Ta", "4e", 0, 0, 0.1354], ["Nb", "4c", 0, 0.5, 0], ["Nb", "4e", 0, 0, 0.3659], ["Mn", "4d", 0, 0.5, 0.25]], "relaxed_in": "r²SCAN", "starting_structure": "a calculated one from the Alexandria database"}, "ground_state": {"method": "r²SCAN", "program": "our DFT code", "energy_above_hull_meV_per_atom": 103, "magnetic_order": "none"}, "notes_on_the_results": {"notes": ["Within 1.5 eV of the Fermi level the density of states, per eV and atom and averaged over about 0.1 eV, is highest (1.75) at −0.90 eV. It stays above half of that from −2.33 to −0.23 eV, which reaches beyond those 1.5 eV. Within 1.5 eV of the Fermi level it is lowest (0.54) at +0.25 eV."]}, "run_times": {"this_property": ["Our DFT code, r²SCAN single point with density of states (8 atoms, 9×9×9 k-mesh, 16×16×16 k-mesh for the density of states): 22 s on 16 vCPUs (AMD EPYC)."]}}